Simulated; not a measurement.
{"formula": "BaCaBiAmO6", "space_group": "P-1", "property": "Bader charges", "method": {"name": "r²SCAN, with Bader's analysis of the density", "program": "our DFT code", "known_error": "In our tests on over 100 crystals, our DFT code's and VASP's mean charges of an element differed by 0.01 e in the median, and by about 0.3 e at most, in perchlorates, where our DFT code's match a calculation with all the electrons."}, "notes": ["A Bader charge is not an oxidation state: in a salt it's usually smaller, and in an alloy it also counts how the atoms share the space.", "Our own script averages the atoms' charges, and gives any maximum of the density on a bond between two like atoms of a non-metal or metalloid to those atoms.", "The values leave out spin–orbit coupling.", "The remaining notes are on the crystal's structure and ground state.", "Nearly all the compounds of Am from which the hull is built are copies of like elements' compounds, so a missing competing phase is likelier than usual.", "A partly filled 5f shell has several states in r²SCAN, and a calculation can end in one that is up to 0.1 eV per atom above the lowest, with another gap and another ranking of the magnetic orders. In our tests against measurement, r²SCAN bound trivalent americium too weakly, by about 0.8 eV for each Am atom, and tetravalent by 0.4. So it can make americium divalent where it really isn't.", "The ground state's moments on americium are the spins alone, without the orbital moments that spin–orbit coupling brings. In trivalent americium, the usual kind, the orbital moment cancels the spin, so americium may really have no moment.", "r²SCAN puts the filled 5f levels of americium too high and the empty ones too low, so the real gap may be much wider than r²SCAN's, as it was by 1.5 to 2 eV in our tests of three dioxides.", "With spin–orbit coupling a gap in r²SCAN is usually too narrow, so it needn't be nearer the real one than the gap without.", "r²SCAN can choose the wrong magnetic order, or give one to a crystal that really has none."], "caution": "The crystal's structure or ground state is in some doubt; see the notes after the results.", "structure": {"cell": {"a": 6.014, "b": 6.063, "c": 8.666, "alpha": 89.98, "beta": 90.28, "gamma": 90.39}, "sites": [["Ba", "2i", 0.008, 0.5301, 0.7501], ["Ca", "2i", 0.5066, 0.0286, 0.751], ["Bi", "1a", 0, 0, 0], ["Bi", "1h", 0.5, 0.5, 0.5], ["Am", "1b", 0, 0, 0.5], ["Am", "1e", 0.5, 0.5, 0], ["O", "2i", 0.1047, -0.0088, 0.2598], ["O", "2i", 0.2024, 0.3175, 0.9853], ["O", "2i", 0.1815, 0.2963, 0.5223], ["O", "2i", 0.3223, 0.8007, 0.9365], ["O", "2i", 0.2984, 0.8201, 0.5644], ["O", "2i", 0.4428, 0.58, 0.2403]], "relaxed_in": "r²SCAN", "starting_structure": "a guess, made by putting other elements into another crystal's structure, with its cell estimated from like compounds, by learned potentials and a fit to DFT's volumes"}, "values": {"mean_charges_e": {"Ba": 1.57, "Ca": 1.62, "Bi": 1.98, "Am": 2.37, "O": -1.26}, "mean_basin_volumes_Å3": {"Ba": 22.7, "Ca": 13.5, "Bi": 16.9, "Am": 14.7, "O": 15.0}}, "ground_state": {"method": "r²SCAN", "program": "our DFT code", "energy_above_hull_meV_per_atom": 62, "magnetic_order": "antiferromagnetic"}, "notes_on_the_results": {"notes": ["The remaining notes are on the crystal's structure and ground state.", "The ground state's band edges weren't searched for again with spin–orbit coupling, so its gap with that may be too wide."]}, "run_times": {"this_property": ["Our DFT code, r²SCAN single point with Bader charges (40 atoms, 54 k-points, spin-polarised): 2.0 min on 16 vCPUs (Intel Xeon)."]}}